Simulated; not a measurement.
{"formula": "C11H14BrNO2", "space_group": "P-1", "property": "relaxed structure and formation energy", "method": {"name": "r²SCAN+rVV10", "program": "dft", "known_error": "On molecular and organic crystals with hydrogen in our tests, none with a Hubbard U, it put 14 formation energies 0.1 eV per atom below their measured enthalpies, and made volumes 5% too small, on average. Its competing phases and elements may have used any of our builds. Put on one zero, their energies agreed within 0.13 meV per atom in nine of ten, but about one magnetic run in fifty ended in another state."}, "notes": ["The hull is built from a list of measured and predicted phases of these elements, in the same method. Most of those were relaxed by a learned potential and then loosely by DFT, which in a few left the potential's cell as it was.", "The formation energy leaves out zero-point energy, which matters with so much hydrogen, and in our tests those of compounds rich in N–H bonds lay 0.06 to 0.19 eV per atom below their measured enthalpies.", "The cohesive energy is relative to free atoms, and not to free molecules.", "An organic compound can lie far above the hull and still keep, since its bonds change only over high barriers.", "The groups are judged by their atoms' distances, and leave out bonds to metals.", "A label such as C1 counts that element's sites, in the structure's order.", "The formation energy is relative to graphite, H₂ molecules, O₂ molecules, N₂ molecules and solid Br₂.", "Our list of phases has no other structure of this formula, so none was compared.", "In a crystal of molecules, the gap in r²SCAN+rVV10 was typically 35 to 45% narrower than by G₀W₀ in our tests."], "structure": {"cell": {"a": 7.192, "b": 8.332, "c": 9.55, "alpha": 76.55, "beta": 77.13, "gamma": 79.41}, "sites": [["C", "2i", 0.0128, 0.2113, 0.0459], ["C", "2i", 0.0182, 0.6375, 0.3225], ["C", "2i", 0.0402, 0.246, 0.5885], ["C", "2i", 0.0776, 0.784, 0.4966], ["C", "2i", 0.2056, 0.5522, 0.3134], ["C", "2i", 0.2029, 0.2386, 0.0766], ["C", "2i", 0.2639, 0.6993, 0.4864], ["C", "2i", 0.282, 0.4204, 0.2234], ["C", "2i", 0.303, 0.0736, 0.1523], ["C", "2i", 0.3285, 0.5869, 0.3935], ["C", "2i", 0.3358, 0.3034, 0.9327], ["H", "2i", 0.0263, 0.8715, 0.5692], ["H", "2i", 0.0165, 0.4219, 0.181], ["H", "2i", 0.042, 0.1276, -0.0312], ["H", "2i", 0.0675, 0.6716, 1.0005], ["H", "2i", 0.083, 0.3854, 0.7369], ["H", "2i", 0.078, 0.8449, 0.8532], ["H", "2i", 0.2138, 0.0259, 0.2569], ["H", "2i", 0.3532, 0.5325, 0.8292], ["H", "2i", 0.3244, -0.0184, 0.0832], ["H", "2i", 0.3582, 0.723, 0.5512], ["H", "2i", 0.3611, 0.2102, 0.8635], ["H", "2i", 0.442, 0.0872, 0.1725], ["H", "2i", 0.4747, 0.5236, 0.3828], ["H", "2i", 0.474, 0.3158, 0.956], ["O", "2i", 0.2524, 0.4593, 0.859], ["O", "2i", 0.4563, 0.3643, 0.2032], ["N", "2i", 0.1543, 0.3636, 0.1707], ["Br", "2i", 0.2911, 0.1219, 0.5843]], "relaxed_in": "r²SCAN+rVV10", "before_relaxation": {"source": "a measured one from the Crystallography Open Database", "space_group": "P-1", "cell": {"a": 7.271, "b": 8.586, "c": 9.842, "alpha": 77.12, "beta": 77.78, "gamma": 79.83}, "sites": [["C", "2i", 0.0176, 0.2127, 0.0577], ["C", "2i", 0.0205, 0.6381, 0.3193], ["C", "2i", 0.0367, 0.2489, 0.5961], ["C", "2i", 0.0774, 0.7817, 0.4877], ["C", "2i", 0.204, 0.5545, 0.3136], ["C", "2i", 0.2062, 0.2437, 0.0858], ["C", "2i", 0.2593, 0.6982, 0.48], ["C", "2i", 0.2806, 0.426, 0.2266], ["C", "2i", 0.3075, 0.0871, 0.164], ["C", "2i", 0.3219, 0.5885, 0.394], ["C", "2i", 0.3351, 0.3031, 0.9456], ["H", "2i", 0.0338, 0.8557, 0.5473], ["H", "2i", 0.0396, 0.4073, 0.1924], ["H", "2i", 0.0417, 0.1317, 0.0004], ["H", "2i", 0.0448, 0.6893, 0.991], ["H", "2i", 0.0616, 0.3824, 0.7334], ["H", "2i", 0.0622, 0.8238, 0.8538], ["H", "2i", 0.2277, 0.0498, 0.2522], ["H", "2i", 0.3294, 0.5126, 0.8432], ["H", "2i", 0.3333, 0.0063, 0.1064], ["H", "2i", 0.34, 0.7173, 0.5345], ["H", "2i", 0.3597, 0.2222, 0.8868], ["H", "2i", 0.4248, 0.1076, 0.1821], ["H", "2i", 0.4456, 0.5355, 0.389], ["H", "2i", 0.4557, 0.3183, 0.9645], ["O", "2i", 0.2507, 0.4497, 0.8722], ["O", "2i", 0.4524, 0.3742, 0.2085], ["N", "2i", 0.1574, 0.3682, 0.1735], ["Br", "2i", 0.2829, 0.1278, 0.5947]]}}, "values": {"formation_energy_eV_per_atom": -0.224, "energy_above_hull_meV_per_atom": 188, "cohesive_energy_eV_per_atom": 4.69, "band_gap_eV": 3.78, "gap_is_direct": false, "least_direct_gap_eV": 3.83, "density_g_per_cm3": 1.68, "volume_Å3_per_atom": 9.26, "magnetic_order": "none", "covalent_groups_of_non_metals_per_formula_unit": {"C11H14BrNO2": 1}, "dimensions_of_bonding": 0, "is_polar": false, "nearest_neighbours_Å": {"H–O": 0.98, "H–N": 1.01, "C–H": 1.08, "C–O": 1.24, "C–N": 1.34, "C–C": 1.38, "C–Br": 1.91}, "neighbours": {"C1 and C9": "3 H at 1.09 Å and 1 C at 1.53 Å", "C2, C4, C7 and C10": "1 H at 1.08 Å and 2 C at 1.38 to 1.40 Å (C–C–C 118 to 121°)", "C3": "2 C at 1.38 and 1.39 Å (122° apart) and 1 Br at 1.91 Å", "C5": "3 C (2 at 1.40 and 1 at 1.50 Å)", "C6": "1 N at 1.47 Å and 3 C at 1.53 Å", "C8": "1 O at 1.24 Å, 1 N at 1.34 Å and 1 C at 1.50 Å", "C11": "2 H at 1.09 and 1.10 Å (108° apart), 1 O at 1.42 Å and 1 C at 1.53 Å (O–C–C 111°)", "H1, H3, H4, H5, H6, H7, H9, H10, H11, H12, H13 and H14": "1 C at 1.08 to 1.10 Å", "H2": "1 N at 1.01 Å, facing 1 O at 2.08 Å (N–H···O 164°)", "H8": "1 O at 0.98 Å, facing 1 O at 1.68 Å (O–H···O 171°)", "O1": "1 H at 0.98 Å and 1 C at 1.42 Å", "O2": "1 C at 1.24 Å", "N": "1 H at 1.01 Å and 2 C at 1.34 and 1.47 Å (C–N–C 125°)", "Br": "1 C at 1.91 Å"}, "lowest_mixture_of_other_formulas": [{"formula": "C", "share_of_atoms": 0.328}, {"formula": "CH4", "space_group": "I-43m", "share_of_atoms": 0.259, "formation_energy_eV_per_atom": -0.258, "structure_is_from": "the Materials Project"}, {"formula": "H2O", "space_group": "R-3", "share_of_atoms": 0.207, "formation_energy_eV_per_atom": -1.067, "structure_is_from": "the Materials Project"}, {"formula": "NH4Br", "space_group": "P-43m", "share_of_atoms": 0.207, "formation_energy_eV_per_atom": -0.6, "structure_is_from": "the Materials Project"}], "energy_above_that_mixture_meV_per_atom": 188}, "measured": ["Measured at an unlisted temperature: a = 7.271 Å, b = 8.586 Å, c = 9.842 Å, α = 77.12°, β = 77.78° and γ = 79.83° (Wu et al., Acta Crystallographica C, 2004; COD 2013788). The relaxed volume is 7.4% smaller. In the measured cell, the relaxed fractional coordinates put every atom but H within 0.20 Å of its measured place, and every H within 0.37 Å. A measured place of H is often rough, above all where it was found with X-rays, which hardly see H and put it too near the atom that it is bonded to."], "notes_on_the_results": {"notes": ["DFT reaches this structure both by itself and after a learned potential has taken the relaxation's first steps. No distortion of lower symmetry was looked for, except any that an order of spins or orbitals brings, so the crystal may be unstable against one.", "Its volume ends 7% smaller than in the measured structure from which it began. The calculation leaves out thermal and zero-point expansion.", "The strongest bonds, judged by their lengths, form separate C₁₁H₁₄O₂NBr groups, and the shortest contact between those is H–O at 1.68 Å. Between atoms other than H it is O–O at 2.66 Å.", "No moments survive from a start with parallel spins.", "The band gap is indirect, from the zone-boundary point k = (0.5, 0, 0) to the zone-boundary point k = (0, 0, 0.5). The least direct gap lies at the zone-boundary point k = (0.5, 0, 0). Here k is in the reciprocal axes of the conventional cell."]}, "run_times": {"relaxation_and_ground_state": ["The learned potential PET-MAD, first guess at the structure, which DFT may not use (58 atoms): 67 s on 4 vCPUs (AMD EPYC).", "r²SCAN+rVV10 single point, 2 runs (58 atoms, 18 k-points, spin-polarised): 15 to 18 s each on 16 vCPUs (AMD EPYC).", "r²SCAN+rVV10 relaxation, 3 runs (58 atoms): from 21 s (90 k-points, 2 steps) to 32 s (18 k-points, 14 steps) on 16 vCPUs (AMD EPYC), summing to 78 s.", "r²SCAN+rVV10 single point with band energies, 3 runs (58 atoms, 18 k-points): from 9 s (bands at 15 k-points) to 26 s (bands at 95 k-points) on 16 vCPUs (AMD EPYC), summing to 51 s.", "Together these used 48 vCPU-minutes."]}}